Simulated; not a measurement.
{"formula": "LiTl2IrCl6", "space_group": "P-3m1", "property": "band gap", "method": {"name": "HSE06, without phonons or spin–orbit coupling, but for the values that name the coupling", "program": "dft", "known_error": "We have no test on such crystals, and in our tests on nine compounds of Pd, Pt or Ir without moments, none an oxide, fluoride or chloride, HSE06 missed the measured gap by 0.3 eV on average, either way."}, "notes": ["If this gap lies between the filled and the empty d levels of Ir, excitations within that shell can absorb light far below it.", "The change that spin–orbit coupling makes to the gap is from HSE06 made self-consistent with it.", "In our tests on five halides of Tl or Pb, HSE06's gap with the coupling was 0.4 to 1.0 eV narrower than the measured one."], "structure": {"cell": {"a": 6.827, "c": 5.9}, "sites": [["Li", "1a", 0, 0, 0], ["Tl", "2d", "1/3", "2/3", 0.2882], ["Ir", "1b", 0, 0, 0.5], ["Cl", "6i", 0.1627, 0.8373, 0.7301]], "relaxed_in": "r²SCAN+rVV10", "starting_structure": "a calculated one, made by putting other elements into a structure from the Materials Project or the Crystallography Open Database and relaxing it with the learned potential PET-OMat"}, "values": {"band_gap_eV": 3.24, "gap_type": "indirect", "valence_top_at": "K", "conduction_bottom_at": "L", "least_direct_gap_eV": 3.38, "least_direct_gap_at": "L", "band_gap_with_spin_orbit_eV": 3.03, "least_direct_gap_with_spin_orbit_eV": 3.16}, "ground_state": {"method": "r²SCAN+rVV10", "program": "dft", "energy_above_hull_meV_per_atom": 0, "band_gap_eV": 2.14, "band_gap_with_spin_orbit_eV": 1.93, "magnetic_order": "none"}, "run_times": {"this_property": ["HSE06 single point (10 atoms, 48 k-points): 15 s on 16 vCPUs (Intel Xeon).", "HSE06 single point with band energies (10 atoms, 18 k-points, bands at 1 k-point): 7 s on 16 vCPUs (AMD EPYC).", "HSE06+SOC single point with band energies (10 atoms, 18 k-points, bands at 1 k-point): 76 s on 16 vCPUs (Intel Xeon).", "Together these used 26 vCPU-minutes."]}}